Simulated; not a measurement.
{"formula": "MgRhBi", "space_group": "F-43m", "property": "plasma frequency and Fermi velocity", "method": {"name": "r²SCAN", "program": "The DFT code and BoltzTraP2 26.3.1", "known_error": "In our tests on 28 metals, its plasma frequencies missed the measured ones by 13% in the median and were mostly too high, most of all in the magnets Fe and FeSn, at 1.7 and 2.6 times the measured."}, "notes": ["BoltzTraP2 interpolated the bands from 120 irreducible k-points. The sums over the Fermi surface are at 300 K, without spin–orbit coupling. The plasma frequency is Drude's, unscreened. All electrons are taken to have one mean free path λ, which isn't calculated. Correlations that make electrons heavier are left out."], "values": {"plasma_frequency_eV": 6.25, "rms_fermi_velocity_1e5_m_per_s": 7.39, "resistivity_times_mean_free_path_1e-16_ohm_m2": 9.47}, "structure": {"cell": {"a": 6.356}, "sites": [["Mg", "4a", 0, 0, 0], ["Rh", "4c", 0.25, 0.25, 0.25], ["Bi", "4b", 0.5, 0.5, 0.5]], "relaxed_in": "r²SCAN", "starting_structure": "a calculated one, made by putting other elements into a structure from the Materials Project or the Crystallography Open Database and relaxing it with the learned potential PET-OMat"}, "ground_state": {"method": "r²SCAN", "program": "dft", "energy_above_hull_meV_per_atom": 34, "magnetic_order": "none"}, "notes_on_the_results": {"notes": ["On their own k-mesh, these sums have 0.59 states per eV and atom at the Fermi level."]}, "run_times": {"this_property": ["r²SCAN single point with band energies, 3 runs (3 atoms, 9×9×9 k-mesh): from 5 s (bands at 56 k-points) to 12 s (bands at 320 k-points) on 4 vCPUs (AMD EPYC), summing to 25 s.", "BoltzTraP2, band interpolation and Boltzmann transport, 2 runs (3 atoms, 3 bands): 7 s (120 irreducible k-points) and 8 s (56 irreducible k-points) on 4 vCPUs (AMD EPYC).", "Together these used 2.7 vCPU-minutes."]}}